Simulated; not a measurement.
{"fragment": "H", "formula": "H", "covered_by": "I*, 6 in the cell, or 5.1 a nm²", "face": "CoSi(100)", "about": "Part of a network of reactions for the thermal atomic layer deposition of CoSi on itself. The slab was cut from the crystal at rev-vdW-DF2's lattice (a = 4.419 Å), and is 7.5 Å thick, with its lowest 50% of atoms held and Co and Si outermost. In rev-vdW-DF2 it had the lowest surface energy, by only 1 to 3%, of 29 endings of 6 low-index faces that aren't polar, each in its smallest cell, at chemical potentials midway between those of the film's equilibria with its two neighbouring solids. In rev-vdW-DF2's tests of this slab with Cl, CO and an adatom, a finer k-mesh than the energies' moved an energy of adsorption by up to 0.008 eV (0.5%), a wider cell (where the site was the same) by 0.005 eV (0.3%), and more held layers by 0.01 eV (0.7%), where the percentages are of those energies' mean size. The clean slab has no moment in rev-vdW-DF2, but r²SCAN+rVV10 has a magnetic state that is 20 meV an atom lower, which isn't used.", "method": "Plane-wave PAW DFT in our DFT code. rev-vdW-DF2 made the structures and vibrations, from starts that learned potentials proposed, and r²SCAN+rVV10, optB88-vdW and RPBE are single points on those structures. optB88-vdW is close kin to rev-vdW-DF2, so their agreement shows little. RPBE has no dispersion, so it binds large fragments too weakly, to the slab and to each other. A star marks what is adsorbed. Energies are electronic, with no zero-point energy unless they say so. PET-MAD ran with D3 dispersion. The slab is Co48Si48, with its lowest 48 atoms held, in a cell of 1.17 nm² by 22.5 Å, with a dipole correction. Its k-mesh is 2×2 shifted for structures and 3×3 for energies, which are extrapolated from a Gaussian smearing of 0.2 eV. Each energy had a search for lower electronic states. rev-vdW-DF2's also tested for a magnet, and the other methods have spin only where it found one. In a bond or a structure the slab's atoms are marked (s) and the layer's (l), and z is from the slab's highest atom under the layer alone. Atoms count as bonded within 1.22 times the sum of their covalent radii plus 0.1 Å, and hollows of different stacking aren't told apart. Wavenumbers are with the slab held still, so by the reduced mass the stretch of a bond to one of its atoms is too low, by up to about half where that atom is much the lighter. The layer is held still too, so the stretch of a heavy atom's bond to one of its light atoms can be several times too low. The layer's copies are spectators, and whatever the equation names is added to them. Every structure has that same count, which stay whole on the slab but are arranged anew, and its energy is taken against the layer alone, as its own search arranged it, which needn't be the lowest way. What is added can squeeze the spectators into the rest of a small cell, which can cost more than on a wide face at this coverage. Only a metal atom that is added, bare or in a complex, may bond to spectators, and not if one of its ligands is their like. Any other bond to one counts as another species, and so as another step. Whether such a layer would form, or last at a process's temperature, isn't tested here.", "the_layer_alone_in_rev-vdW-DF2": {"copies_by_their_bonds": {"I to 1 Co and 1 Si": 6}}, "known_errors": ["Against 9 binding energies of H, O and small molecules on Ru, Rh and Ir, derived from measurements, the mean absolute error was 0.33 eV (29% of the mean size) in rev-vdW-DF2, 0.49 (43%) in r²SCAN+rVV10, 0.33 (29%) in optB88-vdW and 0.29 (25%) in RPBE. In rev-vdW-DF2, all of them were too strong. RPBE's error is mostly that of NH₃ and two alkanes, which it binds too weakly or not at all. In rev-vdW-DF2, 7 differences between them of over 0.2 eV (0.61 on average) were 25% off, and 100% had the right sign. So rev-vdW-DF2 missed our pass mark (0.2 eV and 25%, with differences under 50% off and 85% right in sign). Trends between faces are barely tested. No measured case had a halogen, a precursor or a large ligand, or was on Mo or a compound.", "That check is of clean faces. Among spectators only two values were checked, water's binding among O on Ru and CO's barrier to burning among O on Rh (with 0.44 of a layer, against the measured 0.5), and the mean absolute error was 0.18 eV (20% of the mean size) in rev-vdW-DF2, 0.33 (37%) in r²SCAN+rVV10, 0.18 (21%) in optB88-vdW and 0.27 (30%) in RPBE. These are too few for a pass.", "A lower arrangement may exist. A fragment that is no step's reactant has seldom had such a start.", "Of 161 random states and tops on covered faces, a search twice as long from another seed found one lower by over 0.1 eV for 29 (18%), by 1.12 eV at most, and only a higher one for 25. It found one for 1 of the 2 that had none.", "In 14 random cases with no spin in the narrower cells, VASP's r²SCAN+rVV10 gave the saddles' heights over their two ends within 0.008 eV of this program's on average (1.0% of their mean size), and 0.04 eV at worst."], "search": "The learned potential PET-MAD relaxed 68 starts, and then 32 changes to the lowest. Some were set aside, as it bonded to a spectator (12 starts). Another learned potential relaxed the lowest again. DFT relaxed 5 of the proposed structures.", "reaction": "0.5 H2(g) → H*", "its_energy_eV": {"covered": {"rev-vdW-DF2": -0.16, "r²SCAN+rVV10": -0.28, "optB88-vdW": -0.08, "RPBE": 0.0, "range": "0.28 eV, 215% of their mean size (0.20 eV without RPBE)", "signs": "too near zero to tell"}, "clean": {"rev-vdW-DF2": -0.22, "r²SCAN+rVV10": -0.29, "optB88-vdW": -0.19, "RPBE": -0.12}}, "rise_from_the_clean_face_eV": {"rev-vdW-DF2": 0.06, "r²SCAN+rVV10": 0.01, "optB88-vdW": 0.11, "RPBE": 0.12, "range": "0.11 eV, of values near zero (0.10 eV without RPBE)", "signs": "too near zero to tell"}, "in_rev-vdW-DF2": {"bonded": "H to 2 Co", "bonded_on_the_clean_face": "H to 1 Co and 1 Si", "bonds_to_the_slab_Å": {"H1–Co(s)": [1.62, 1.76]}, "bader_charge_e": -0.2, "work_function_eV": {"the_layer_alone": 5.25, "with_it": 5.2}, "wavenumbers_cm-1": "460 805 1361", "to_the_nearest_spectators_Å": ["H1–I(l) 3.21", "H1–I(l) 3.21", "H1–I(l) 4.07"], "structure_Å": "H1 0.00 0.00 0.53; Co(s) -0.33 0.98 -0.90; Co(s) 0.22 -1.49 -0.06; I(l) -2.61 0.55 2.32; I(l) 0.50 -2.63 2.30; I(l) 3.61 0.58 2.32"}, "run_times": ["a search for a fragment's layers with the learned potential PET-MAD (108 atoms): 1,968 s on 16 vCPUs (AMD EPYC).", "anneals by molecular dynamics, and relaxations with a learned potential, and not DFT (102 atoms): 133 s on one shared H100.", "relaxations with a learned potential, and not DFT, 2 runs (102 to 103 atoms): 1 to 2 s each on one shared H100.", "rev-vdW-DF2 relaxation of a slab in our DFT code, 10 runs (102 to 103 atoms): 56 to 247 s each on 16 vCPUs (AMD EPYC, Intel Xeon).", "rev-vdW-DF2 single point on a slab in our DFT code, with a search for lower electronic states, 3 runs (102 to 103 atoms): 55 to 477 s each on 16 vCPUs (AMD EPYC, Intel Xeon).", "a search for a fragment's poses with the learned potential PET-MAD (97 atoms): 80 s on 16 vCPUs (AMD EPYC).", "a search for a fragment's poses among spectators with the learned potential PET-MAD (103 atoms): 264 s on 16 vCPUs (AMD EPYC).", "r²SCAN+rVV10 single point on a slab in our DFT code, with a search for lower electronic states, 2 runs (102 to 103 atoms): 220 to 630 s each on 16 vCPUs (AMD EPYC, Intel Xeon).", "optB88-vdW single point on a slab in our DFT code, with a search for lower electronic states, 2 runs (102 to 103 atoms): 56 to 169 s each on 16 vCPUs (AMD EPYC, Intel Xeon).", "RPBE single point on a slab in our DFT code, with a search for lower electronic states, 2 runs (102 to 103 atoms): 61 to 66 s each on 16 vCPUs (AMD EPYC, Intel Xeon).", "rev-vdW-DF2 force constants of an adsorbate by finite differences in our DFT code (103 atoms): 112 s on 16 vCPUs (AMD EPYC)."]}